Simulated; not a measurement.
{"pair": "Ar–Tc", "atomic_numbers": [18, 43], "series": ["Short-range repulsion between Ar and another atom", "Short-range repulsion between Tc and another atom"], "about": "The energy of two neutral atoms as they're pushed together, over that of the separate atoms in the same method. It sets how an ion scatters and slows in plasma etching, sputtering and implantation. Each value is that of the lowest electronic state found with the nuclei at rest. A real collision can be too fast to stay in that state, and can eject electrons, and in a solid the neighbours change the last few eV.", "method": "All-electron calculations in PySCF, spin-unrestricted, with scalar relativity (spin-free X2C), Gaussian nuclei, density fitting and no spin–orbit coupling. The basis is Dyall's uncontracted all-electron triple-zeta one, to which we added even-tempered diffuse functions, and d and f functions in its gaps. It has no counterpoise correction. Of the functionals, r²SCAN is the main one, and only ωB97M-V has a term for dispersion.", "search": "At each distance r²SCAN searched the spins and the numbers of filled σ, π, δ and φ orbitals, in the like double-zeta basis, with real orbitals and the symmetry C2v. It moved one electron at a time, tried the neighbouring distances' configurations and orbitals, and tried opposite spins on the two atoms. The other methods ranked up to twelve of its configurations within 2 eV of its lowest, in that basis. Its own lowest few and each of theirs were then run in the triple-zeta basis, where each method gives its lowest. They all start from r²SCAN's orbitals, so they can miss a state that it puts higher or lacks, as where Hartree–Fock would part the two spins further, or slide into another of the same symmetry. No solution's stability was tested, so one may be a saddle point, and too high. For each free atom, up to eight within 2 eV were run in every method. A d-block atom was also run from every high-spin filling of its s and d orbitals, and of their hybrids. Under about 100 eV, Hartree–Fock then made a like search of its own for the pair, and gives the lower of its two results. MP2 and CCSD(T) weren't run on that search's states. Since r²SCAN doesn't keep Tc's d⁵s², every method, with MP2 and CCSD(T), was also run under about 15 eV from the free atoms' Hartree–Fock orbitals, with Tc in that state and any spins opposed, and gives its lowest result.", "correlated_methods": "CCSD(T) is unrestricted MP2 in the triple-zeta basis, plus the difference between CCSD(T) and MP2 in the double-zeta one, without its highest empty orbitals. For the pair it's the lowest over the configurations that are lowest in r²SCAN, ωB97M-V or MP2. A run with an amplitude over 0.6 has broken down, and isn't counted, for the pair or for an atom. CCSD(T) also needs the same Hartree–Fock determinant in both bases. So under 100 eV it isn't given where a jump in the difference between their MP2 correlation energies suggests otherwise, as at about 0.2% of points. MP2 and CCSD(T) correlate the outer 23 of the 61 electrons, and are given only at distances where a gap still lies between those and the rest. In MP2 tests of four heavy pairs that freeze shallow shells, that raised the repulsion by up to 4% at 20 to 110 eV, and by up to 16% at a few eV.", "formulas": "ZBL, Kr–C and Molière aren't calculations of this pair. They're the general screened Coulomb formulas that simulators of sputtering and implantation use, with the last two on Firsov's screening length, as in SDTrimSP's manual (Mutzke et al., report IPP 2019-02).", "numerical_checks": "A sample of 89 pairs was searched again, about twice as widely. Atoms with open d shells are the hardest to search, and there is one such atom in 39 of those pairs, and two in 14. Of the sample's 1845 distances, the second search was over 0.05 eV lower at 5 (at worst by 0.08 eV, for Mg–La at 2.2 Å, or 4% of its energy of 2.11 eV), and the first at 4 (at worst by 0.12 eV, for Br–Zr at 2 Å, or 7.1% of its energy of -1.67 eV). At 24 test geometries of 12 pairs, a much finer grid, exact integrals on the same density, and dropping fewer nearly dependent functions each moved r²SCAN's repulsion by at most 0.004 eV, and at most 0.7%.", "lab_check": "This sort of pair hasn't been checked against measurements, which we have only for pairs of noble gases. Pairs of noble gases missed our check against 26 curves of 14 pairs, which were fitted to the scattering of fast beams between 1954 and 1974, and mostly come from one review (Leonas, Sov. Phys. Usp. 15, 266 (1973)). At the middles of those curves, from 0.4 to 78 eV, r²SCAN's closest approach is off by a mean 5.4% (the mark was 5%, the signed mean is +3.7% and the worst 13%), CCSD(T)'s by 5.4% and the ZBL formula's by 9.7%. In its changes between pairs, of a mean 0.61 Å, r²SCAN is off by 21% (the mark was a third), with the right sign in 219 of the 222 over 0.1 Å.", "doubts": ["Some of these results are doubtful; see the notes after them."], "free_atoms_in_r²SCAN": {"Ar": {"spin": 0, "highest_filled_level_eV": -10.71}, "Tc": {"spin": 5, "highest_filled_level_eV": -3.62}}, "energies_eV": [{"distance_Å": 0.25, "r²SCAN": 8300.1, "LDA": 8280.4, "PBE0": 8296.2, "ωB97M-V": 8301.0, "Hartree–Fock": 8311.4, "ZBL": 8320.6, "Kr–C": 8239.8, "Molière": 8210.6}, {"distance_Å": 0.3, "r²SCAN": 5492.0, "LDA": 5474.6, "PBE0": 5489.0, "ωB97M-V": 5493.3, "Hartree–Fock": 5503.8, "MP2": 5499.1, "CCSD(T)": 5500.3, "ZBL": 5414.4, "Kr–C": 5404.2, "Molière": 5564.8}, {"distance_Å": 0.35, "r²SCAN": 3823.6, "LDA": 3808.3, "PBE0": 3821.3, "ωB97M-V": 3824.5, "Hartree–Fock": 3835.9, "MP2": 3830.9, "CCSD(T)": 3831.5, "ZBL": 3676.2, "Kr–C": 3690.2, "Molière": 3947.8}, {"distance_Å": 0.4, "r²SCAN": 2659.5, "LDA": 2647.7, "PBE0": 2657.5, "ωB97M-V": 2659.8, "Hartree–Fock": 2667.1, "MP2": 2662.9, "CCSD(T)": 2663.7, "ZBL": 2580.2, "Kr–C": 2598.3, "Molière": 2892.6}, {"distance_Å": 0.45, "r²SCAN": 1900.9, "LDA": 1891.0, "PBE0": 1899.5, "ωB97M-V": 1901.2, "Hartree–Fock": 1907.7, "MP2": 1903.2, "CCSD(T)": 1904.0, "ZBL": 1860.1, "Kr–C": 1874.9, "Molière": 2169.6}, {"distance_Å": 0.5, "r²SCAN": 1400.9, "LDA": 1392.4, "PBE0": 1400.0, "ωB97M-V": 1401.3, "Hartree–Fock": 1407.5, "MP2": 1402.6, "CCSD(T)": 1403.7, "ZBL": 1370.6, "Kr–C": 1380.8, "Molière": 1655.8}, {"distance_Å": 0.6, "r²SCAN": 810.0, "LDA": 803.0, "PBE0": 809.3, "ωB97M-V": 810.5, "Hartree–Fock": 816.6, "MP2": 811.3, "CCSD(T)": 812.6, "ZBL": 783.6, "Kr–C": 786.6, "Molière": 1000.4}, {"distance_Å": 0.7, "r²SCAN": 494.9, "LDA": 489.1, "PBE0": 494.3, "ωB97M-V": 495.3, "Hartree–Fock": 501.0, "MP2": 496.1, "CCSD(T)": 497.2, "ZBL": 472.0, "Kr–C": 471.8, "Molière": 625.0}, {"distance_Å": 0.8, "r²SCAN": 306.1, "LDA": 301.0, "PBE0": 305.7, "ωB97M-V": 306.6, "Hartree–Fock": 312.9, "MP2": 306.7, "CCSD(T)": 308.2, "ZBL": 295.5, "Kr–C": 294.1, "Molière": 399.4}, {"distance_Å": 0.9, "r²SCAN": 187.7, "LDA": 183.3, "PBE0": 187.4, "ωB97M-V": 188.1, "Hartree–Fock": 194.4, "MP2": 187.7, "CCSD(T)": 189.3, "ZBL": 190.6, "Kr–C": 188.9, "Molière": 259.5}, {"distance_Å": 1.0, "r²SCAN": 118.4, "LDA": 114.8, "PBE0": 118.3, "ωB97M-V": 118.9, "Hartree–Fock": 124.7, "MP2": 118.4, "CCSD(T)": 120.0, "ZBL": 126.0, "Kr–C": 124.1, "Molière": 170.8}, {"distance_Å": 1.1, "r²SCAN": 76.95, "LDA": 73.73, "PBE0": 76.75, "ωB97M-V": 77.5, "Hartree–Fock": 82.8, "MP2": 76.72, "CCSD(T)": 78.24, "ZBL": 85.03, "Kr–C": 82.96, "Molière": 113.5}, {"distance_Å": 1.2, "r²SCAN": 51.5, "LDA": 48.47, "PBE0": 51.37, "ωB97M-V": 52.02, "Hartree–Fock": 57.08, "MP2": 51.13, "CCSD(T)": 52.52, "ZBL": 58.43, "Kr–C": 56.22, "Molière": 76.11}, {"distance_Å": 1.3, "r²SCAN": 34.43, "LDA": 31.95, "PBE0": 34.4, "ωB97M-V": 35.07, "Hartree–Fock": 39.71, "MP2": 34.43, "CCSD(T)": 35.52, "ZBL": 40.82, "Kr–C": 38.51, "Molière": 51.38}, {"distance_Å": 1.4, "r²SCAN": 23.22, "LDA": 20.98, "PBE0": 23.19, "ωB97M-V": 23.78, "Hartree–Fock": 28.08, "MP2": 23.26, "CCSD(T)": 24.19, "ZBL": 28.94, "Kr–C": 26.6, "Molière": 34.89}, {"distance_Å": 1.5, "r²SCAN": 15.71, "LDA": 13.71, "PBE0": 15.68, "ωB97M-V": 16.17, "Hartree–Fock": 20.1, "MP2": 15.8, "CCSD(T)": 16.57, "ZBL": 20.81, "Kr–C": 18.5, "Molière": 23.82}, {"distance_Å": 1.6, "r²SCAN": 10.67, "LDA": 8.9, "PBE0": 10.64, "ωB97M-V": 11.02, "Hartree–Fock": 14.58, "MP2": 10.78, "CCSD(T)": 11.42, "ZBL": 15.15, "Kr–C": 12.94, "Molière": 16.33}, {"distance_Å": 1.8, "r²SCAN": 5.107, "LDA": 3.599, "PBE0": 5.022, "ωB97M-V": 5.121, "Hartree–Fock": 7.479, "MP2": 5.529, "CCSD(T)": 5.706, "ZBL": 8.311, "Kr–C": 6.423, "Molière": 7.764}, {"distance_Å": 2.0, "r²SCAN": 2.647, "LDA": 1.465, "PBE0": 2.594, "ωB97M-V": 2.549, "Hartree–Fock": 4.018, "MP2": 2.778, "CCSD(T)": 2.965, "ZBL": 4.741, "Kr–C": 3.232, "Molière": 3.738}, {"distance_Å": 2.2, "r²SCAN": 1.259, "LDA": 0.678, "PBE0": 1.281, "ωB97M-V": 1.376, "Hartree–Fock": 2.325, "MP2": 1.482, "CCSD(T)": 1.558, "ZBL": 2.792, "Kr–C": 1.644, "Molière": 1.817}, {"distance_Å": 2.4, "r²SCAN": 0.612, "LDA": 0.197, "PBE0": 0.65, "ωB97M-V": 0.737, "Hartree–Fock": 1.46, "MP2": 0.883, "CCSD(T)": 0.898, "ZBL": 1.686, "Kr–C": 0.844, "Molière": 0.891}, {"distance_Å": 2.6, "r²SCAN": 0.303, "LDA": 0.002, "PBE0": 0.344, "ωB97M-V": 0.439, "Hartree–Fock": 0.972, "MP2": 0.557, "CCSD(T)": 0.561, "ZBL": 1.038, "Kr–C": 0.436, "Molière": 0.44}, {"distance_Å": 2.8, "r²SCAN": 0.149, "LDA": -0.07, "PBE0": 0.189, "ωB97M-V": 0.291, "Hartree–Fock": 0.664, "MP2": 0.35, "CCSD(T)": 0.362, "ZBL": 0.65, "Kr–C": 0.227, "Molière": 0.219}, {"distance_Å": 3.0, "r²SCAN": 0.07, "LDA": -0.091, "PBE0": 0.105, "ωB97M-V": 0.197, "Hartree–Fock": 0.454, "MP2": 0.212, "CCSD(T)": 0.229, "ZBL": 0.411, "Kr–C": 0.118, "Molière": 0.109}], "closest_approach": {"about": "The turning point of a head-on collision with that energy in the centre-of-mass frame, by interpolating each method's energies.", "values": [{"energy_eV": 1, "distance_Å": {"r²SCAN": 2.263, "LDA": 2.102, "PBE0": 2.272, "ωB97M-V": 2.3, "Hartree–Fock": 2.585, "MP2": 2.349, "CCSD(T)": 2.358, "ZBL": 2.616, "Kr–C": 2.349, "Molière": 2.367}, "formulas'_errors_in_%_of_r²SCAN's_distance": {"ZBL": 15.6, "Kr–C": 3.8, "Molière": 4.6}, "of_the_methods_but_Hartree–Fock": {"spread_in_%_of_r²SCAN's_distance": 11.3, "against_ZBL": "all stop the atoms closer together"}}, {"energy_eV": 3, "distance_Å": {"r²SCAN": 1.963, "LDA": 1.84, "PBE0": 1.956, "ωB97M-V": 1.951, "Hartree–Fock": 2.103, "MP2": 1.977, "CCSD(T)": 1.996, "ZBL": 2.172, "Kr–C": 2.022, "Molière": 2.061}, "formulas'_errors_in_%_of_r²SCAN's_distance": {"ZBL": 10.7, "Kr–C": 3.0, "Molière": 5.0}, "of_the_methods_but_Hartree–Fock": {"spread_in_%_of_r²SCAN's_distance": 8.0, "against_ZBL": "all stop the atoms closer together"}}, {"energy_eV": 10, "distance_Å": {"r²SCAN": 1.617, "LDA": 1.573, "PBE0": 1.616, "ωB97M-V": 1.625, "Hartree–Fock": 1.712, "MP2": 1.621, "CCSD(T)": 1.637, "ZBL": 1.737, "Kr–C": 1.673, "Molière": 1.732}, "formulas'_errors_in_%_of_r²SCAN's_distance": {"ZBL": 7.4, "Kr–C": 3.5, "Molière": 7.1}, "of_the_methods_but_Hartree–Fock": {"spread_in_%_of_r²SCAN's_distance": 3.9, "against_ZBL": "all stop the atoms closer together"}}, {"energy_eV": 30, "distance_Å": {"r²SCAN": 1.335, "LDA": 1.315, "PBE0": 1.335, "ωB97M-V": 1.34, "Hartree–Fock": 1.381, "MP2": 1.335, "CCSD(T)": 1.344, "ZBL": 1.389, "Kr–C": 1.367, "Molière": 1.439}, "formulas'_errors_in_%_of_r²SCAN's_distance": {"ZBL": 4.1, "Kr–C": 2.4, "Molière": 7.8}, "of_the_methods_but_Hartree–Fock": {"spread_in_%_of_r²SCAN's_distance": 2.2, "against_ZBL": "all stop the atoms closer together"}}, {"energy_eV": 100, "distance_Å": {"r²SCAN": 1.038, "LDA": 1.031, "PBE0": 1.038, "ωB97M-V": 1.04, "Hartree–Fock": 1.053, "MP2": 1.038, "CCSD(T)": 1.042, "ZBL": 1.058, "Kr–C": 1.053, "Molière": 1.132}, "formulas'_errors_in_%_of_r²SCAN's_distance": {"ZBL": 1.9, "Kr–C": 1.4, "Molière": 9.0}, "of_the_methods_but_Hartree–Fock": {"spread_in_%_of_r²SCAN's_distance": 1.1, "against_ZBL": "all stop the atoms closer together"}}, {"energy_eV": 300, "distance_Å": {"r²SCAN": 0.804, "LDA": 0.801, "PBE0": 0.804, "ωB97M-V": 0.805, "Hartree–Fock": 0.809, "MP2": 0.805, "CCSD(T)": 0.806, "ZBL": 0.797, "Kr–C": 0.796, "Molière": 0.866}, "formulas'_errors_in_%_of_r²SCAN's_distance": {"ZBL": -0.9, "Kr–C": -1.1, "Molière": 7.7}, "of_the_methods_but_Hartree–Fock": {"spread_in_%_of_r²SCAN's_distance": 0.6, "against_ZBL": "all stop the atoms farther apart"}}, {"energy_eV": 1000, "distance_Å": {"r²SCAN": 0.56, "LDA": 0.559, "PBE0": 0.56, "ωB97M-V": 0.56, "Hartree–Fock": 0.561, "MP2": 0.56, "CCSD(T)": 0.561, "ZBL": 0.555, "Kr–C": 0.556, "Molière": 0.6}, "formulas'_errors_in_%_of_r²SCAN's_distance": {"ZBL": -0.9, "Kr–C": -0.7, "Molière": 7.2}, "of_the_methods_but_Hartree–Fock": {"spread_in_%_of_r²SCAN's_distance": 0.3, "against_ZBL": "all stop the atoms farther apart"}}, {"energy_eV": 3000, "distance_Å": {"r²SCAN": 0.3831, "LDA": 0.3825, "PBE0": 0.383, "ωB97M-V": 0.3831, "Hartree–Fock": 0.3835, "MP2": 0.3833, "CCSD(T)": 0.3833, "ZBL": 0.3782, "Kr–C": 0.379, "Molière": 0.3939}, "formulas'_errors_in_%_of_r²SCAN's_distance": {"ZBL": -1.3, "Kr–C": -1.1, "Molière": 2.8}, "of_the_methods_but_Hartree–Fock": {"spread_in_%_of_r²SCAN's_distance": 0.2, "against_ZBL": "all stop the atoms farther apart"}}]}, "momentum_transfer_cross_section": {"about": "The classical scattering integral of 1 − cos θ over the impact area, at that energy in the centre-of-mass frame, by our own quadrature. A calculated curve counts only where it's positive, so the pair's attraction is left out. The nuclear stopping is the energy that the moving atom loses to one at rest, integrated over the impact area, and so is that area times half its loss in a head-on collision. It's for the elements' mean masses, and leaves out electronic stopping.", "values": [{"energy_eV": 100, "area_Å²": {"r²SCAN": 3.96, "LDA": 3.89, "PBE0": 3.96, "ωB97M-V": 3.98, "Hartree–Fock": 4.12, "MP2": 3.95, "CCSD(T)": 3.99, "ZBL": 4.16, "Kr–C": 4.11, "Molière": 4.67}, "formulas'_errors_in_%_of_r²SCAN's_area": {"ZBL": 5.0, "Kr–C": 3.7, "Molière": 18.0}, "nuclear_stopping": {"Ar on Tc": {"energy_in_the_laboratory_eV": 141, "eV_Å²": {"r²SCAN": 230.0, "ZBL": 241.0}}, "Tc on Ar": {"energy_in_the_laboratory_eV": 345, "eV_Å²": {"r²SCAN": 563.0, "ZBL": 591.0}}}}, {"energy_eV": 300, "area_Å²": {"r²SCAN": 2.42, "LDA": 2.4, "PBE0": 2.42, "ωB97M-V": 2.42, "Hartree–Fock": 2.45, "MP2": 2.42, "CCSD(T)": 2.43, "ZBL": 2.43, "Kr–C": 2.42, "Molière": 2.85}, "formulas'_errors_in_%_of_r²SCAN's_area": {"ZBL": 0.5, "Kr–C": 0.3, "Molière": 17.9}, "nuclear_stopping": {"Ar on Tc": {"energy_in_the_laboratory_eV": 422, "eV_Å²": {"r²SCAN": 420.0, "ZBL": 422.0}}, "Tc on Ar": {"energy_in_the_laboratory_eV": 1035, "eV_Å²": {"r²SCAN": 1030.0, "ZBL": 1040.0}}}}, {"energy_eV": 1000, "area_Å²": {"r²SCAN": 1.26, "LDA": 1.26, "PBE0": 1.26, "ωB97M-V": 1.27, "Hartree–Fock": 1.27, "MP2": 1.27, "CCSD(T)": 1.27, "ZBL": 1.23, "Kr–C": 1.23, "Molière": 1.46}, "formulas'_errors_in_%_of_r²SCAN's_area": {"ZBL": -2.6, "Kr–C": -2.4, "Molière": 15.4}, "nuclear_stopping": {"Ar on Tc": {"energy_in_the_laboratory_eV": 1408, "eV_Å²": {"r²SCAN": 733.0, "ZBL": 714.0}}, "Tc on Ar": {"energy_in_the_laboratory_eV": 3451, "eV_Å²": {"r²SCAN": 1800.0, "ZBL": 1750.0}}}}, {"energy_eV": 3000, "area_Å²": {"r²SCAN": 0.613, "LDA": 0.611, "PBE0": 0.613, "ωB97M-V": 0.613, "Hartree–Fock": 0.614, "MP2": 0.613, "CCSD(T)": 0.614, "ZBL": 0.6, "Kr–C": 0.604, "Molière": 0.681}, "formulas'_errors_in_%_of_r²SCAN's_area": {"ZBL": -2.0, "Kr–C": -1.5, "Molière": 11.1}, "nuclear_stopping": {"Ar on Tc": {"energy_in_the_laboratory_eV": 4224, "eV_Å²": {"r²SCAN": 1070.0, "ZBL": 1040.0}}, "Tc on Ar": {"energy_in_the_laboratory_eV": 10353, "eV_Å²": {"r²SCAN": 2610.0, "ZBL": 2560.0}}}}]}, "electronic_states": {"about": "In r²SCAN. The screening is the energy as a share of the bare nuclei's repulsion. The spin is the excess of electrons with one spin over those with the other, or 2S. Where S² is well over S(S + 1), the determinant mixes several spin states, and its spin needn't be the true ground state's. Other methods' spins are given where their lowest configuration's differs. A dipole is positive if the second atom's end is. The next configuration's energy is over the lowest's, and is given only where one that was run lies within 1 eV. It has to differ in its numbers of σ, π, δ or φ electrons, or of doubly filled orbitals.", "values": [{"distance_Å": 0.25, "screening": 0.186, "electrons": "24 σ, 26 π, 11 δ", "spin": 3, "S²": 3.82, "highest_filled_level_eV": -5.22, "dipole_D": -0.11, "starts_tried": 29}, {"distance_Å": 0.3, "screening": 0.148, "electrons": "25 σ, 26 π, 10 δ", "spin": 5, "S²": 8.75, "highest_filled_level_eV": -4.95, "dipole_D": -0.4, "starts_tried": 21}, {"distance_Å": 0.35, "screening": 0.12, "electrons": "26 σ, 26 π, 9 δ", "spin": 3, "S²": 3.8, "highest_filled_level_eV": -4.89, "dipole_D": -1.53, "spin_in_other_methods": {"ωB97M-V": 1, "Hartree–Fock": 1, "MP2": 1, "CCSD(T)": 1}, "next_configuration_eV": 0.24, "starts_tried": 18}, {"distance_Å": 0.4, "screening": 0.0954, "electrons": "27 σ, 26 π, 8 δ", "spin": 3, "S²": 3.75, "highest_filled_level_eV": -4.21, "dipole_D": -3.02, "spin_in_other_methods": {"ωB97M-V": 1, "Hartree–Fock": 1, "CCSD(T)": 1}, "next_configuration_eV": 0.07, "starts_tried": 17}, {"distance_Å": 0.45, "screening": 0.0767, "electrons": "26 σ, 27 π, 8 δ", "spin": 1, "S²": 0.79, "highest_filled_level_eV": -4.8, "dipole_D": 0.15, "next_configuration_eV": 0.41, "starts_tried": 13}, {"distance_Å": 0.5, "screening": 0.0628, "electrons": "26 σ, 27 π, 8 δ", "spin": 1, "S²": 0.76, "highest_filled_level_eV": -5.44, "dipole_D": -0.13, "next_configuration_eV": 0.04, "starts_tried": 12}, {"distance_Å": 0.6, "screening": 0.0436, "electrons": "25 σ, 28 π, 8 δ", "spin": 1, "S²": 0.76, "highest_filled_level_eV": -5.28, "dipole_D": 1.35, "starts_tried": 7}, {"distance_Å": 0.7, "screening": 0.0311, "electrons": "25 σ, 28 π, 8 δ", "spin": 1, "S²": 0.76, "highest_filled_level_eV": -5.33, "dipole_D": 2.16, "starts_tried": 7}, {"distance_Å": 0.8, "screening": 0.022, "electrons": "26 σ, 27 π, 8 δ", "spin": 1, "S²": 0.75, "highest_filled_level_eV": -5.08, "dipole_D": 2.89, "next_configuration_eV": 0.44, "starts_tried": 11}, {"distance_Å": 0.9, "screening": 0.0152, "electrons": "26 σ, 27 π, 8 δ", "spin": 1, "S²": 0.75, "highest_filled_level_eV": -4.26, "dipole_D": 2.65, "next_configuration_eV": 0.95, "starts_tried": 11}, {"distance_Å": 1.0, "screening": 0.0106, "electrons": "27 σ, 26 π, 8 δ", "spin": 3, "S²": 3.76, "highest_filled_level_eV": -4.43, "dipole_D": -0.18, "spin_in_other_methods": {"ωB97M-V": 1}, "next_configuration_eV": 0.27, "starts_tried": 17}, {"distance_Å": 1.1, "screening": 0.00759, "electrons": "27 σ, 26 π, 8 δ", "spin": 3, "S²": 3.76, "highest_filled_level_eV": -4.91, "dipole_D": 0.67, "next_configuration_eV": 0.81, "starts_tried": 17}, {"distance_Å": 1.2, "screening": 0.00554, "electrons": "28 σ, 26 π, 7 δ", "spin": 3, "S²": 3.76, "highest_filled_level_eV": -4.81, "dipole_D": 0.82, "spin_in_other_methods": {"LDA": 1, "MP2": 1, "CCSD(T)": 1}, "next_configuration_eV": 0.07, "starts_tried": 24}, {"distance_Å": 1.3, "screening": 0.00402, "electrons": "28 σ, 26 π, 7 δ", "spin": 3, "S²": 3.77, "highest_filled_level_eV": -4.82, "dipole_D": 0.84, "next_configuration_eV": 0.75, "starts_tried": 21}, {"distance_Å": 1.4, "screening": 0.00292, "electrons": "28 σ, 26 π, 7 δ", "spin": 3, "S²": 3.77, "highest_filled_level_eV": -4.42, "dipole_D": 0.68, "next_configuration_eV": 0.96, "starts_tried": 16}, {"distance_Å": 1.5, "screening": 0.00211, "electrons": "28 σ, 26 π, 7 δ", "spin": 3, "S²": 3.77, "highest_filled_level_eV": -3.99, "dipole_D": 0.46, "next_configuration_eV": 0.65, "starts_tried": 17}, {"distance_Å": 1.6, "screening": 0.00153, "electrons": "28 σ, 26 π, 7 δ", "spin": 3, "S²": 3.77, "highest_filled_level_eV": -3.68, "dipole_D": 0.25, "next_configuration_eV": 0.4, "starts_tried": 22}, {"distance_Å": 1.8, "screening": 0.000825, "electrons": "28 σ, 26 π, 7 δ", "spin": 3, "S²": 3.77, "highest_filled_level_eV": -3.26, "dipole_D": -0.11, "spin_in_other_methods": {"Hartree–Fock": 5}, "next_configuration_eV": 0.1, "starts_tried": 21}, {"distance_Å": 2.0, "screening": 0.000475, "electrons": "29 σ, 26 π, 6 δ", "spin": 5, "S²": 8.77, "highest_filled_level_eV": -3.69, "dipole_D": -3.58, "spin_in_other_methods": {"LDA": 3, "PBE0": 3, "ωB97M-V": 3}, "next_configuration_eV": 0.12, "starts_tried": 20}, {"distance_Å": 2.2, "screening": 0.000249, "electrons": "29 σ, 26 π, 6 δ", "spin": 5, "S²": 8.77, "highest_filled_level_eV": -3.72, "dipole_D": -3.18, "next_configuration_eV": 0.18, "starts_tried": 21}, {"distance_Å": 2.4, "screening": 0.000132, "electrons": "29 σ, 26 π, 6 δ", "spin": 5, "S²": 8.77, "highest_filled_level_eV": -3.53, "dipole_D": -2.7, "next_configuration_eV": 0.15, "starts_tried": 20}, {"distance_Å": 2.6, "screening": 7.06e-05, "electrons": "29 σ, 26 π, 6 δ", "spin": 5, "S²": 8.77, "highest_filled_level_eV": -3.45, "dipole_D": -2.19, "next_configuration_eV": 0.14, "starts_tried": 19}, {"distance_Å": 2.8, "screening": 3.75e-05, "electrons": "29 σ, 26 π, 6 δ", "spin": 5, "S²": 8.76, "highest_filled_level_eV": -3.44, "dipole_D": -1.71, "next_configuration_eV": 0.14, "starts_tried": 20}, {"distance_Å": 3.0, "screening": 1.9e-05, "electrons": "29 σ, 26 π, 6 δ", "spin": 5, "S²": 8.76, "highest_filled_level_eV": -3.46, "dipole_D": -1.29, "next_configuration_eV": 0.14, "starts_tried": 22}]}, "convergence_with_the_basis": [{"distance_Å": 0.4, "r²SCAN_eV": {"double_zeta": 2675.8, "triple_zeta": 2659.5, "quadruple_zeta": 2657.1}, "triple_over_quadruple_in_%": 0.1}, {"distance_Å": 0.8, "r²SCAN_eV": {"double_zeta": 310.0, "triple_zeta": 306.1, "quadruple_zeta": 305.2}, "triple_over_quadruple_in_%": 0.3}, {"distance_Å": 1.3, "r²SCAN_eV": {"double_zeta": 35.79, "triple_zeta": 34.43, "quadruple_zeta": 34.3}, "triple_over_quadruple_in_%": 0.4}, {"distance_Å": 2.0, "r²SCAN_eV": {"double_zeta": 2.733, "triple_zeta": 2.647, "quadruple_zeta": 2.634}, "triple_over_quadruple_in_%": 0.5}], "against_VASP": {"about": "How close VASP's PAW files can come. These are other runs than those above: r²SCAN without spin and with Fermi smearing of 0.3 eV, for the pair and its atoms, so that both codes treat spin and occupations alike. The values are free energies. VASP had its PBE-made files, a cubic box of 11 Å and the stated cutoff. Its error is against PySCF with all electrons, and includes those of its frozen cores, its overlapping spheres, its cutoff and its box, and that of PySCF's basis. The box's reached 3.5% in tests with Cs, at 3 eV. VASP's error is given as a percentage only where the all-electron repulsion is over 3 eV. A null is a run that didn't converge or finish, as VASP's may not where its spheres overlap far.", "values": [{"distance_Å": 0.9, "all_electrons_eV": 184.9, "VASP_eV": {"Ar and Tc at 400 eV": 107.7, "Ar and Tc_pv at 400 eV": 165.4, "Ar_GW and Tc_sv_GW at 900 eV": 183.0}, "error_in_%": {"Ar and Tc at 400 eV": -41.7, "Ar and Tc_pv at 400 eV": -10.5, "Ar_GW and Tc_sv_GW at 900 eV": -1.0}}, {"distance_Å": 1.0, "all_electrons_eV": 115.8, "VASP_eV": {"Ar and Tc at 400 eV": 80.72, "Ar and Tc_pv at 400 eV": 114.6, "Ar_GW and Tc_sv_GW at 900 eV": 117.1}, "error_in_%": {"Ar and Tc at 400 eV": -30.3, "Ar and Tc_pv at 400 eV": -1.0, "Ar_GW and Tc_sv_GW at 900 eV": 1.2}}, {"distance_Å": 1.1, "all_electrons_eV": 74.63, "VASP_eV": {"Ar and Tc at 400 eV": 62.15, "Ar and Tc_pv at 400 eV": 80.02, "Ar_GW and Tc_sv_GW at 900 eV": 76.51}, "error_in_%": {"Ar and Tc at 400 eV": -16.7, "Ar and Tc_pv at 400 eV": 7.2, "Ar_GW and Tc_sv_GW at 900 eV": 2.5}}, {"distance_Å": 1.2, "all_electrons_eV": 48.63, "VASP_eV": {"Ar and Tc at 400 eV": 46.64, "Ar and Tc_pv at 400 eV": 54.25, "Ar_GW and Tc_sv_GW at 900 eV": 50.1}, "error_in_%": {"Ar and Tc at 400 eV": -4.1, "Ar and Tc_pv at 400 eV": 11.5, "Ar_GW and Tc_sv_GW at 900 eV": 3.0}}, {"distance_Å": 1.3, "all_electrons_eV": 32.01, "VASP_eV": {"Ar and Tc at 400 eV": 32.48, "Ar and Tc_pv at 400 eV": 34.94, "Ar_GW and Tc_sv_GW at 900 eV": 32.82}, "error_in_%": {"Ar and Tc at 400 eV": 1.5, "Ar and Tc_pv at 400 eV": 9.2, "Ar_GW and Tc_sv_GW at 900 eV": 2.5}}, {"distance_Å": 1.4, "all_electrons_eV": 21.06, "VASP_eV": {"Ar and Tc at 400 eV": 21.51, "Ar and Tc_pv at 400 eV": 22.0, "Ar_GW and Tc_sv_GW at 900 eV": 21.44}, "error_in_%": {"Ar and Tc at 400 eV": 2.2, "Ar and Tc_pv at 400 eV": 4.5, "Ar_GW and Tc_sv_GW at 900 eV": 1.8}}, {"distance_Å": 1.5, "all_electrons_eV": 13.7, "VASP_eV": {"Ar and Tc at 400 eV": 13.92, "Ar and Tc_pv at 400 eV": 13.79, "Ar_GW and Tc_sv_GW at 900 eV": 13.87}, "error_in_%": {"Ar and Tc at 400 eV": 1.6, "Ar and Tc_pv at 400 eV": 0.6, "Ar_GW and Tc_sv_GW at 900 eV": 1.2}}, {"distance_Å": 1.6, "all_electrons_eV": 8.741, "VASP_eV": {"Ar and Tc at 400 eV": 8.887, "Ar and Tc_pv at 400 eV": 8.625, "Ar_GW and Tc_sv_GW at 900 eV": 8.814}, "error_in_%": {"Ar and Tc at 400 eV": 1.7, "Ar and Tc_pv at 400 eV": -1.3, "Ar_GW and Tc_sv_GW at 900 eV": 0.8}}, {"distance_Å": 1.8, "all_electrons_eV": 3.232, "VASP_eV": {"Ar and Tc at 400 eV": 3.374, "Ar and Tc_pv at 400 eV": 3.193, "Ar_GW and Tc_sv_GW at 900 eV": 3.238}, "error_in_%": {"Ar and Tc at 400 eV": 4.4, "Ar and Tc_pv at 400 eV": -1.2, "Ar_GW and Tc_sv_GW at 900 eV": 0.2}}, {"distance_Å": 2.0, "all_electrons_eV": 0.942, "VASP_eV": {"Ar and Tc at 400 eV": 1.023, "Ar and Tc_pv at 400 eV": 0.948, "Ar_GW and Tc_sv_GW at 900 eV": 0.938}}, {"distance_Å": 2.2, "all_electrons_eV": 0.118, "VASP_eV": {"Ar and Tc at 400 eV": 0.149, "Ar and Tc_pv at 400 eV": 0.132, "Ar_GW and Tc_sv_GW at 900 eV": 0.115}}]}, "notes_on_the_results": {"doubts": ["r²SCAN's lowest free Tc atom has a hybrid of s and dz², where Hartree–Fock's and CCSD(T)'s is d⁵s². So their curves end in unlike atoms, and r²SCAN's last few eV are less sure, as are the formulas' errors against them."]}, "run_times": ["a free atom's levels in PySCF, in r²SCAN and then Hartree–Fock, to choose its frozen core, 2 runs (1 atoms): 3 to 6 s each on 16 vCPUs (AMD EPYC).", "all-electron runs of a free atom in PySCF: a search of its configurations in r²SCAN, and then LDA, PBE0, ωB97M-V, Hartree–Fock, MP2 and CCSD(T), 2 runs (1 atoms): 6 to 128 s each on 16 vCPUs (AMD EPYC, Intel Xeon).", "all-electron runs of the pair at each distance in PySCF: a search of its configurations in r²SCAN, and then LDA, PBE0, ωB97M-V, Hartree–Fock, MP2 and CCSD(T) (2 atoms): 2,948 s on 32 vCPUs (Intel Xeon).", "a search of the pair's configurations, in all-electron Hartree–Fock in PySCF (2 atoms): 1,088 s on 16 vCPUs (AMD EPYC).", "all-electron runs of a free atom in PySCF, from each high-spin filling of its s and d orbitals: r²SCAN, LDA, PBE0, ωB97M-V, Hartree–Fock, MP2 and CCSD(T) (1 atoms): 650 s on 16 vCPUs (Intel Xeon).", "all-electron runs of the pair in PySCF, in each method, from its free atoms' Hartree–Fock orbitals (2 atoms): 527 s on 16 vCPUs (AMD EPYC).", "all-electron r²SCAN single points without spin in PySCF, of the pair and its atoms (2 atoms): 86 s on 16 vCPUs (AMD EPYC)."]}